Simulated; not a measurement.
{"formula": "NbPd2Pt", "space_group": "I4/mmm", "property": "relaxed structure and formation energy", "method": {"name": "r²SCAN", "program": "our DFT code", "known_error": "On alloys and other crystals with few anions or none in our tests, it missed measured formation enthalpies by 0.05 eV per atom and volumes by 1.5% on average. Its competing phases and elements may have used any of our builds. Put on one zero, their energies agreed within 0.13 meV per atom in nine of ten, but about one magnetic run in fifty ended in another state."}, "notes": ["A learned potential took the relaxation's first steps, and DFT finished it. No distortion of lower symmetry was looked for, except any that an order of spins or orbitals brings, so the crystal may be unstable against one.", "The values with spin–orbit coupling rest on a further run, with no atom moved. All the others leave it out. In our tests on six compounds, our DFT code and VASP differed by 0.01 eV per atom on average in the coupling's effect on the formation energy.", "The hull is built from a list of measured and predicted phases of these elements, in the same method. Most of those were relaxed by a learned potential and then loosely by DFT, which in a few left the potential's cell as it was.", "In our tests the cohesive energies of 22 transition metals missed by 0.4 eV per atom on average, and a compound carries its elements' errors in proportion.", "The states at the Fermi level are averaged over about 0.1 eV.", "The formation energy is relative to bcc Nb, fcc Pd (ferromagnetic in r²SCAN, unlike the real metal; the moments lower that metal by about 10 meV per Pd atom) and fcc Pt."], "structure": {"cell": {"a": 3.89, "c": 8.147}, "sites": [["Nb", "2a", 0, 0, 0], ["Pd", "4d", 0, 0.5, 0.25], ["Pt", "2b", 0, 0, 0.5]], "relaxed_in": "r²SCAN", "before_relaxation": {"source": "a calculated one from the Alexandria database", "space_group": "I4/mmm", "cell": {"a": 3.924, "c": 8.211}, "sites": [["Nb", "2a", 0, 0, 0], ["Pd", "4d", 0, 0.5, 0.25], ["Pt", "2b", 0, 0, 0.5]]}}, "values": {"formation_energy_eV_per_atom": -0.544, "energy_above_hull_meV_per_atom": 18, "cohesive_energy_eV_per_atom": 5.62, "band_gap_eV": 0.0, "states_at_fermi_level_per_eV_per_atom": 0.49, "unenhanced_sommerfeld_coefficient_mJ_per_K2_per_mol_of_atoms": 1.16, "density_g_per_cm3": 13.49, "volume_Å3_per_atom": 15.41, "magnetic_order": "none", "formation_energy_with_spin_orbit_eV_per_atom": -0.534, "band_gap_with_spin_orbit_eV": 0.0, "states_at_fermi_level_with_spin_orbit_per_eV_per_atom": 0.5, "dimensions_of_bonding": 3, "is_polar": false, "nearest_neighbours_Å": {"Nb–Pt": 2.75, "Pd–Pd": 2.75}, "neighbours": {"Nb": "4 Pt at 2.75 Å and 8 Pd at 2.82 Å [cuboctahedron]", "Pd": "4 Pd at 2.75 Å, 4 Nb at 2.82 Å and 4 Pt at 2.82 Å [cuboctahedron]", "Pt": "4 Nb at 2.75 Å and 8 Pd at 2.82 Å [cuboctahedron]"}, "shortest_distances_of_other_pairs_Å": {"Nb–Nb": 3.89, "Pt–Pt": 3.89}, "lowest_mixture_of_other_formulas": [{"formula": "NbPdPt2", "space_group": "Pmmn", "share_of_atoms": 0.5, "formation_energy_eV_per_atom": -0.683, "structure_is_by_analogy": true}, {"formula": "NbPd3", "space_group": "Pmmn", "share_of_atoms": 0.5, "formation_energy_eV_per_atom": -0.442, "structure_is_from": "the Materials Project"}], "energy_above_that_mixture_meV_per_atom": 18}, "notes_on_the_results": {"notes": ["Another structure of this formula, one from OQMD in space group Pmmn, lies 12 meV per atom below the crystal. That structure has a formation energy of −0.556 eV per atom and 15.4 Å³ per atom, and is listed with 8 atoms in its primitive cell. On its own mesh of k-points, that structure's gap is zero in r²SCAN.", "No lower state came from starting with parallel or opposed spins."]}, "run_times": {"relaxation_and_ground_state": ["The learned potential PET-MAD, first guess at the structure, which DFT may not use (4 atoms): 14 s on 4 vCPUs (Intel Xeon).", "Our DFT code, r²SCAN single point, 8 runs: from 7 s (4 atoms, 147 k-points, spin-polarised) to 40 s (8 atoms, 300 k-points, spin-polarised, light settings) on 4 vCPUs (Intel Xeon), summing to 2.4 min.", "Our DFT code, r²SCAN relaxation (4 atoms, 600 k-points, 5 steps): 16 s on 4 vCPUs (Intel Xeon).", "Our DFT code, r²SCAN relaxation (4 atoms, 3,456 k-points, 5 steps): 13 s on 16 vCPUs (Intel Xeon).", "Our DFT code, r²SCAN single point with band energies (4 atoms, 800 k-points, bands at 301 k-points): 23 s on 4 vCPUs (Intel Xeon).", "Our DFT code, r²SCAN single point with density of states (4 atoms, 3,087 k-points): 21 s on 4 vCPUs (Intel Xeon).", "Our DFT code, r²SCAN+SOC single point with density of states (4 atoms, 3,087 k-points): 22 s on 16 vCPUs (Intel Xeon).", "Together these used 24 vCPU-minutes."]}}